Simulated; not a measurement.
{"formula": "Tl3BS3", "space_group": "P2_1/m", "property": "effective masses", "method": {"name": "r²SCAN without spin–orbit coupling or phonons, as the bare bands' conductivity masses, averaged over each edge's carriers at 300 K", "program": "The DFT code and BoltzTraP2 26.3.1", "known_error": "In our tests against HSE06 with spin–orbit coupling, r²SCAN's mean masses were 8% off for the electrons of 12 semiconductors and 13% off for the holes of nine, which were mostly too light."}, "notes": ["A carrier's mass is the harmonic mean over directions.", "The distance to the next band is the least at one k-point, among the states within 0.1 eV of the edge.", "Spin–orbit coupling on its heavy atoms can change the masses markedly.", "Coordinates of k are in the reciprocal axes of the conventional cell.", "The remaining notes are on the crystal's structure and ground state.", "The gap in r²SCAN is typically 20 to 30% too narrow, by our tests.", "With spin–orbit coupling a gap in r²SCAN is usually too narrow, so it needn't be nearer the real one than the gap without."], "values": {"electron_mass_mₑ": 0.36, "electron_masses_by_direction_mₑ": {"along b": 0.23, "at 13° from a": 0.31, "at 13° from the normal to the ab plane": 1.2}, "electron_density_of_states_mass_mₑ": 0.69, "effective_density_of_conduction_states_at_300_K_per_cm3": 1.4e+19, "conduction_bottom_at": "near k = (0.44, 0, 0.32)", "distance_to_the_next_conduction_band_eV": 0.24, "hole_mass_mₑ": 0.65, "hole_masses_by_direction_mₑ": {"at 13° from c": 0.44, "along b": 0.53, "at 13° from the normal to the bc plane": 2.3}, "hole_density_of_states_mass_mₑ": 1.2, "effective_density_of_valence_states_at_300_K_per_cm3": 3.2e+19, "valence_top_at": "near k = (0.15, 0, −0.43)", "distance_to_the_next_valence_band_eV": 0.34}, "structure": {"cell": {"a": 5.581, "b": 9.807, "c": 6.716, "beta": 97.71}, "sites": [["Tl", "2e", 0.1675, 0.25, 0.0168], ["Tl", "4f", 0.2772, 0.5517, 0.6728], ["B", "2e", 0.6102, 0.25, 0.7393], ["S", "2e", 0.3252, 0.25, 0.5713], ["S", "4f", 0.2497, 0.5881, 0.178]], "relaxed_in": "r²SCAN", "starting_structure": "a measured one from the Crystallography Open Database"}, "ground_state": {"method": "r²SCAN", "program": "dft", "energy_above_hull_meV_per_atom": 0, "magnetic_order": "none"}, "run_times": {"this_property": ["r²SCAN single point with band energies, 6 runs (14 atoms, 36 k-points): from 12 s (bands at 52 k-points) to 18 s (bands at 320 k-points) on 16 vCPUs (AMD EPYC), summing to 92 s.", "r²SCAN single point with band energies (14 atoms, 36 k-points, bands at 2 k-points): 6 s on 4 vCPUs (AMD EPYC).", "BoltzTraP2, band interpolation and Boltzmann transport (14 atoms, 4 bands, 793 irreducible k-points): 22 s on 4 vCPUs (Intel Xeon).", "Together these used 26 vCPU-minutes."]}}